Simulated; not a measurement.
{"formula": "Am3SbO3", "space_group": "C2/m", "property": "Mössbauer parameters", "of": {"nucleus": "121Sb"}, "method": {"name": "r²SCAN", "program": "dft", "known_error": "In our tests its isomer shifts missed 16 measured ones by 0.5 mm/s on average, and its quadrupole couplings missed 83 measured ones of various elements, three of them Sb's, by 10% in the median."}, "notes": ["The parameters are for atoms at rest. Velocities are for the γ ray of 37.13 keV. The coupling is eQVzz, for the ground level's tabulated quadrupole moment Q of −543 mb (Stone, IAEA, INDC(NDS)-0833, 2021).", "The hyperfine field rests on the calculated magnetic order, leaves out its orbital and dipolar parts, and isn't given as a value. At Sb in Pd₂MnSb it was 15% too large (Phys. Rev. C 13, OSTI 7362589).", "The isomer shift is against InSb, from the density at the nucleus by a straight line that is fitted to the measured shifts of 16 sites. In our tests that line put InSb itself at +0.47 mm/s, and not at zero. How well it ranks similar crystals hasn't been tested.", "Spin–orbit coupling is left out, which can move the gradients at and beside Am and Sb. In our tests it moved some heavy elements' by next to nothing, and Bi's in Bi₂Se₃ by over half.", "The gradients are those of the magnetic state, whose order, uneven filling of the orbitals or slight distortion can give a site a gradient or an asymmetry that the structure's symmetry forbids.", "The remaining notes are on the crystal's structure and ground state.", "Nearly all the compounds of Am from which the hull is built are copies of like elements' compounds, so a missing competing phase is likelier than usual.", "A partly filled 5f shell has several states in r²SCAN, and a calculation can end in one that is up to 0.1 eV per atom above the lowest, with another gap and another ranking of the magnetic orders. In our tests, r²SCAN's volumes for metals with moments on americium ran from 4 to 15% too large. In our tests against measurement, r²SCAN bound trivalent americium too weakly, by about 0.8 eV for each Am atom, and tetravalent by 0.4. So it can make americium divalent where it really isn't.", "The ground state's moments on americium are the spins alone, without the orbital moments that spin–orbit coupling brings. In trivalent americium, the usual kind, the orbital moment cancels the spin, so americium may really have no moment.", "DFT can miss strong correlation in the 5f bands of americium, so the real states at the Fermi level may be quite different.", "Without a U, r²SCAN can turn an insulating oxide or halide with moments into a metal.", "r²SCAN can give a metal moments that are too large, or that the real one lacks, and can choose the wrong order."], "structure": {"cell": {"a": 13.753, "b": 3.867, "c": 12.179, "beta": 119.07}, "sites": [["Am", "4i", 0.1196, 0, 0.4396], ["Am", "4i", 0.1277, 0, 0.8999], ["Am", "4i", 0.343, 0, 0.7946], ["Sb", "4i", 0.383, 0, 0.3246], ["O", "4i", 0.0622, 0, 0.1987], ["O", "4i", 0.3076, 0, 0.5944], ["O", "4i", 0.3293, 0, 0.9794]], "relaxed_in": "r²SCAN", "starting_structure": "a guess, made by putting other elements into another crystal's structure, with its cell estimated from like compounds, by learned potentials and a fit to DFT's volumes"}, "values": {"sites": {"Sb": {"isomer_shift_mm_per_s": 0.35, "quadrupole_coupling_mm_per_s": -8.71, "Vzz_1e21_V_per_m2": 19.9, "asymmetry": 0.36, "Vzz_axis": "along b", "contact_hyperfine_field_T": null}}}, "ground_state": {"method": "r²SCAN", "program": "dft", "energy_above_hull_meV_per_atom": 0, "magnetic_order": "ferromagnetic"}, "notes_on_the_results": {"notes": ["At Sb the calculation gives a contact hyperfine field of −19.0 T, counted as positive along the crystal's net spin moment.", "By Löwdin's projections, Sb's valence shell holds 1.45 s and 3.51 p electrons, of which the p orbital along the axis of Vzz holds 1.05 electrons, and the two across it 1.23 each on average. These counts move charge from anions to cations, so they compare only between sites with like neighbours, and to about 0.03 electron. In our tests an imbalance of under 0.2 electron followed the gradient poorly. In a few test crystals an s electron was worth about −19 mm/s of shift, and a p electron +1."]}, "run_times": {"this_property": ["r²SCAN single point with electric field gradients, 2 runs (14 atoms, spin-polarised): 75 s (400 k-points) and 3.0 min (735 k-points) on 16 vCPUs.", "r²SCAN single point (14 atoms, 384 k-points, spin-polarised): 2.1 min on 16 vCPUs (Intel Xeon).", "Together these used 1.7 vCPU-hours."]}}